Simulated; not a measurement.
{"formula": "NbCo2Ir", "space_group": "P4/mmm", "property": "relaxed structure and formation energy", "method": {"name": "r²SCAN", "program": "dft", "known_error": "On magnetic metals in our tests, it missed measured formation enthalpies by 0.08 eV per atom and volumes by 2% on average. Its competing phases and elements may have used any of our builds. Put on one zero, their energies agreed within 0.13 meV per atom in nine of ten, but about one magnetic run in fifty ended in another state."}, "notes": ["A learned potential took the relaxation's first steps, and DFT finished it. No distortion of lower symmetry was looked for, except any that an order of spins or orbitals brings, so the crystal may be unstable against one.", "The values with spin–orbit coupling rest on a further run, with no atom moved and the spins started along c. All the others leave it out.", "The hull is built from a list of measured and predicted phases of these elements, in the same method. Most of those were relaxed by a learned potential and then loosely by DFT, which in a few left the potential's cell as it was.", "In our tests the cohesive energies of 22 transition metals missed by 0.4 eV per atom on average, and a compound carries its elements' errors in proportion.", "The states at the Fermi level are averaged over about 0.1 eV.", "The formation energy is relative to bcc Nb, ferromagnetic fcc Co (lower in r²SCAN than its usual form) and fcc Ir.", "Our list of phases has no other structure of this formula, so none was compared.", "r²SCAN puts the magnetic metals Cr, Fe and Co too low in energy beside many of their compounds, so one that has been made can seem unstable, most of all where that element is among its competing phases. In our tests, the formation energies of CoSb, Co₂P, Zr₂Co, HfCo₂, FeGe, FeSi and Cr₃Si lay about 0.1 to 0.2 eV per atom above measured ones, but those of Pt's alloys with Cr or Fe (CrPt₃, FePt, FePt₃ and Fe₃Pt) lay about as far below.", "r²SCAN can give a metal moments that are too large, or that the real one lacks, and can choose the wrong order."], "structure": {"cell": {"a": 3.757, "c": 3.697}, "sites": [["Nb", "1a", 0, 0, 0], ["Co", "2e", 0, 0.5, 0.5], ["Ir", "1c", 0.5, 0.5, 0]], "relaxed_in": "r²SCAN", "before_relaxation": {"source": "a calculated one from the Alexandria database", "space_group": "P4/mmm", "cell": {"a": 3.772, "c": 3.716}, "sites": [["Nb", "1a", 0, 0, 0], ["Co", "2e", 0, 0.5, 0.5], ["Ir", "1c", 0.5, 0.5, 0]]}}, "values": {"formation_energy_eV_per_atom": -0.244, "energy_above_hull_meV_per_atom": 52, "cohesive_energy_eV_per_atom": 6.0, "band_gap_eV": 0.0, "states_at_fermi_level_per_eV_per_atom": 0.56, "unenhanced_sommerfeld_coefficient_mJ_per_K2_per_mol_of_atoms": 1.33, "density_g_per_cm3": 12.82, "volume_Å3_per_atom": 13.04, "magnetic_order": "ferromagnetic", "kind_of_order_is_decided_in_this_method": true, "net_moment_μB_per_formula_unit": 1.62, "formation_energy_with_spin_orbit_eV_per_atom": -0.245, "band_gap_with_spin_orbit_eV": 0.0, "states_at_fermi_level_with_spin_orbit_per_eV_per_atom": 0.57, "dimensions_of_bonding": 3, "is_polar": false, "nearest_neighbours_Å": {"Co–Ir": 2.64, "Nb–Co": 2.64}, "neighbours": {"Nb": "8 Co at 2.64 Å and 4 Ir at 2.66 Å [cuboctahedron]", "Co": "4 Nb at 2.64 Å, 4 Ir at 2.64 Å and 4 Co at 2.66 Å [cuboctahedron]", "Ir": "8 Co at 2.64 Å and 4 Nb at 2.66 Å [cuboctahedron]"}, "shortest_distances_of_other_pairs_Å": {"Nb–Nb": 3.7, "Ir–Ir": 3.7}, "lowest_mixture_of_other_formulas": [{"formula": "NbIr", "space_group": "Cmcm", "share_of_atoms": 0.5, "formation_energy_eV_per_atom": -0.59}, {"formula": "Co", "share_of_atoms": 0.5}], "energy_above_that_mixture_meV_per_atom": 52}, "run_times": {"relaxation_and_ground_state": ["The learned potential PET-OMat, first guess at the structure, which DFT may not use (4 atoms): 6 s on 4 vCPUs (Intel Xeon).", "r²SCAN single point, 11 runs: from 8 s (4 atoms, 180 k-points, spin-polarised) to 79 s (16 atoms, 216 k-points, spin-polarised, light settings) on 4 vCPUs (Intel Xeon), summing to 6.8 min.", "r²SCAN single point, 3 runs (spin-polarised): from 13 s (8 atoms, 2,400 k-points) to 35 s (16 atoms, 1,200 k-points) on 16 vCPUs, summing to 62 s.", "r²SCAN relaxation (4 atoms, 686 k-points, spin-polarised, 5 steps): 23 s on 4 vCPUs (Intel Xeon).", "r²SCAN relaxation, 6 runs (spin-polarised): from 11 s (8 atoms, 384 k-points, 8 steps) to 42 s (8 atoms, 2,400 k-points, 5 steps) on 16 vCPUs, summing to 2.4 min.", "r²SCAN single point with band energies (4 atoms, 4,800 k-points, bands at 356 k-points, spin-polarised): 20 s on 16 vCPUs (Intel Xeon).", "r²SCAN single point with density of states (4 atoms, 2,662 k-points, spin-polarised): 28 s on 4 vCPUs (Intel Xeon).", "r²SCAN+SOC single point with density of states (4 atoms, 2,662 k-points): 13 s on 16 vCPUs (AMD EPYC).", "Together these used 95 vCPU-minutes."]}}